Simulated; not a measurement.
{"formula": "BiTaO4", "space_group": "Pnna", "property": "a calculation that gave no result", "of": "the paramagnet's gap, local moments and mass enhancement, from its d electrons' repulsion", "method": {"name": "DFT+DMFT, starting from the crystal as relaxed in r²SCAN", "program": "Quantum ESPRESSO 7.5", "settings": {"double_counting": "following", "bands": "pbesol", "kelvin": 600, "anion_u": true}, "in_general": "Dynamical mean-field theory solves open d shells' density–density repulsion by quantum Monte Carlo, without magnetic order, spin–orbit coupling or correlations between atoms. It starts from DFT, with a fixed U lowering anions' p levels. U is from linear response (±0.5 eV), and J 70% of the atom's. Gaps are mostly within 1 eV of measurement (Fe₂O₃'s is nearly doubled), γ within about threefold. Some Mott insulators stay metallic. This calculation starts from PBEsol's bands. In our tests its gaps on r²SCAN's and PBEsol's bands differed by up to about 0.8 eV, either way. On r²SCAN's its γ was lower in 9 of 10 metals, typically by 15%, and so further below measurement in 8. On r²SCAN's bands over a third of the high-spin oxides of Mn, Fe and Co didn't settle, and so got no values. On PBEsol's, the fluoride MnF₂'s gap is 2 to 4 eV too narrow. Quantum ESPRESSO gives the bands and U. TRIQS gives the orbitals and lattice sums, and w2dynamics the Monte Carlo, which TRIQS repeats. Our own scripts run the loop, fit the self-energy, and derive gaps, masses and γ."}, "notes": ["Its times may leave out other runs that it had begun."], "structure": {"cell": {"a": 5.66, "b": 11.8, "c": 4.984}, "sites": [["Bi", "4c", 0.25, 0, 0.2209], ["Ta", "4d", 0.6363, 0.25, 0.25], ["O", "8e", 0.0848, 0.0977, 0.9123], ["O", "8e", 0.1435, 0.6959, 0.0059]], "relaxed_in": "r²SCAN", "starting_structure": "a measured one from the Crystallography Open Database"}, "notes_on_the_results": {"notes": ["In PBEsol without spin, the d shell of Ta has under 0.25 states in the nearest 1.5 eV of the filled bands or of the empty ones. That is this method's cut-off, so it finds no open shell to correlate."]}, "run_times": {"this_calculation": ["Quantum ESPRESSO, PBEsol ground state with its orbital projections (24 atoms): 34 s on 16 vCPUs (AMD EPYC)."]}}